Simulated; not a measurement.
{"formula": "Cu2Sb", "space_group": "C2/m", "property": "relaxed structure and formation energy", "method": {"name": "r²SCAN+rVV10", "program": "dft", "known_error": "On layered crystals in our tests, it missed measured formation enthalpies by 0.08 eV per atom and volumes by 1.9% on average. Its competing phases and elements may have used any of our builds. Put on one zero, their energies agreed within 0.13 meV per atom in nine of ten, but about one magnetic run in fifty ended in another state."}, "notes": ["DFT took every step of the relaxation. No distortion of lower symmetry was looked for, except any that an order of spins or orbitals brings, so the crystal may be unstable against one.", "The values with spin–orbit coupling rest on a further run, with no atom moved. All the others leave it out.", "The hull is built from a list of measured and predicted phases of these elements, in the same method. Most of those were relaxed by a learned potential and then loosely by DFT, which in a few left the potential's cell as it was.", "In our tests the cohesive energies of 22 transition metals missed by 0.4 eV per atom on average, and a compound carries its elements' errors in proportion.", "The states at the Fermi level are averaged over about 0.1 eV.", "A label such as Cu1 counts that element's sites, in the structure's order.", "The formation energy is relative to fcc Cu and rhombohedral Sb."], "caution": "Some of these results are doubtful; see the notes after them.", "structure": {"cell": {"a": 8.301, "b": 3.942, "c": 6.338, "beta": 104.1}, "sites": [["Cu", "4i", 0.1014, 0, 0.1847], ["Cu", "4i", 0.3833, 0, 0.0816], ["Sb", "4i", 0.1796, 0, 0.6771]], "relaxed_in": "r²SCAN+rVV10", "before_relaxation": {"source": "a calculated one from the Alexandria database", "space_group": "C2/m", "cell": {"a": 8.069, "b": 3.892, "c": 7.064, "beta": 105.57}, "sites": [["Cu", "4i", 0.093, 0, 0.1746], ["Cu", "4i", 0.3724, 0, 0.0716], ["Sb", "4i", 0.181, 0, 0.6767]]}}, "values": {"formation_energy_eV_per_atom": 0.089, "energy_above_hull_meV_per_atom": 89, "cohesive_energy_eV_per_atom": 3.6, "band_gap_eV": 0.0, "states_at_fermi_level_per_eV_per_atom": 0.31, "unenhanced_sommerfeld_coefficient_mJ_per_K2_per_mol_of_atoms": 0.74, "density_g_per_cm3": 8.22, "volume_Å3_per_atom": 16.76, "magnetic_order": "none", "formation_energy_with_spin_orbit_eV_per_atom": 0.091, "band_gap_with_spin_orbit_eV": 0.0, "states_at_fermi_level_with_spin_orbit_per_eV_per_atom": 0.31, "dimensions_of_bonding": 3, "is_polar": false, "nearest_neighbours_Å": {"Cu–Cu": 2.41, "Cu–Sb": 2.62}, "neighbours": {"Cu1": "6 Cu at 2.53 to 2.65 Å and 4 Sb (3 at 2.68 and 1 at 3.03 Å)", "Cu2": "8 Cu at 2.41 to 2.96 Å and 3 Sb (2 at 2.62 and 1 at 2.71 Å)", "Sb": "7 Cu at 2.62 to 3.03 Å"}, "shortest_distances_of_other_pairs_Å": {"Sb–Sb": 3.27}, "lowest_mixture_of_other_formulas": [{"formula": "Cu", "share_of_atoms": 0.667}, {"formula": "Sb", "share_of_atoms": 0.333}], "energy_above_that_mixture_meV_per_atom": 89, "lower_form_from_a_second_start": {"space_group": "R-3m", "cell": {"a": 4.103, "c": 22.626}, "sites": [["Cu", "6c", 0, 0, 0.0535], ["Cu", "6c", 0, 0, 0.3555], ["Sb", "6c", 0, 0, 0.2356]]}}, "measured": ["Measured on Cu2Sb (P4/nmm): band gap 0 eV (a metal, no gap).", "Measured on Cu2Sb (cuprostibite, P4/nmm): density 8.42 g/cm³ (calculated from cell, natural mineral, X-ray).", "Measured on Cu2Sb (P4/nmm): density 8.339 g/cm³.", "Measured on Cu2Sb (P4/nmm): formation enthalpy -0.0396 eV/atom (298 K).", "Measured on Cu2Sb (P4/nmm): formation enthalpy -11.7 kJ/mol (298 K).", "Measured on Cu2Sb (P4/nmm): formation enthalpy -12.6 kJ/mol (298 K).", "Measured on Cu2Sb (P4/nmm): volume 16.28 Å³/atom (diffraction)."], "notes_on_the_results": {"notes": ["The crystal's strongest bonds, judged by their lengths, formed layers before its relaxation, and now form a three-dimensional network. A bond that joins them, Cu–Sb, has shortened from 3.43 to 3.03 Å.", "Started from a learned potential's guess instead, DFT relaxes the crystal into another form, with space group R-3m and 18.33 Å³ per atom, which is 5 meV per atom lower.", "Neighbours in that form: Cu1 has 7 Cu (1 at 2.42, 3 at 2.47 and 3 at 2.92 Å) and 3 Sb at 2.57 Å. Cu2 has 9 Cu (3 at 2.47, 3 at 2.57 and 3 at 2.92 Å) and 4 Sb (1 at 2.71 and 3 at 2.92 Å). Sb has 7 Cu (3 at 2.57, 1 at 2.71 and 3 at 2.92 Å). The shortest Sb–Sb distance is 3.92 Å.", "In that form the strongest bonds, judged by their lengths, form layers, and the shortest contact between those is Sb–Sb at 3.92 Å.", "The other values and the later notes are of the crystal, and not of that form.", "Another structure of this formula, a measured one (COD 9008317) in space group P4/nmm, lies 66 meV per atom below the crystal. That structure has a formation energy of 0.023 eV per atom and 15.9 Å³ per atom, and is listed with 6 atoms in its primitive cell. On its own mesh of k-points, that structure's gap is zero in r²SCAN+rVV10.", "No lower state came from starting with parallel spins."]}, "run_times": {"relaxation_and_ground_state": ["The learned potential PET-MAD, first guess at the structure, which DFT may not use (6 atoms): 12 s on 4 vCPUs (AMD EPYC).", "r²SCAN+rVV10 single point, 6 runs (6 atoms): from 14 s (100 k-points, spin-polarised) to 26 s (288 k-points, spin-polarised, light settings) on 4 vCPUs (Intel Xeon), summing to 1.9 min.", "r²SCAN+rVV10 single point, 2 runs (6 atoms, 324 k-points, spin-polarised, light settings): 4 to 6 s each on 16 vCPUs (AMD EPYC).", "r²SCAN+rVV10 relaxation, 5 runs (6 atoms): from 9 s (384 k-points, 8 steps) to 28 s (1,029 k-points, 13 steps) on 16 vCPUs (AMD EPYC), summing to 83 s.", "r²SCAN+rVV10 relaxation, 2 runs (6 atoms, 144 k-points): 14 s (5 steps) and 15 s (4 steps) on 4 vCPUs (Intel Xeon).", "r²SCAN+rVV10 single point with band energies (6 atoms, 450 k-points, bands at 614 k-points): 8 s on 16 vCPUs (AMD EPYC).", "r²SCAN+rVV10 single point with density of states (6 atoms, 192 k-points, 1,536-point k-mesh for the density of states): 9 s on 16 vCPUs (Intel Xeon).", "r²SCAN+rVV10+SOC single point with density of states (6 atoms, 192 k-points, 1,536-point k-mesh for the density of states): 20 s on 16 vCPUs (AMD EPYC).", "Together these used 45 vCPU-minutes."]}}